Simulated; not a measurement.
{"defect": "a vacancy of O", "place": "6.1 Å from the electrode's outer plane at interface 2, in the amorphous SiO₂", "stack": "amorphous SiO₂ between Mo(110) electrodes with 1.8 more O per nm²", "series": ["A vacancy of O, in a stack of amorphous SiO₂ between Mo(110) electrodes with 1.8 more O per nm², by its depth"], "model": "The clean cell has 210 atoms and an area of 112 Å², with sides of 10.3 and 10.9 Å. It repeats the electrode and the oxide with no vacuum, so it's a shorted capacitor with two interfaces, whose outer planes of metal are 19.5 Å apart. The electrode is 5 atomic planes of bcc Mo(110). It has r²SCAN's lattice. The oxide has 2 O atoms beyond its formula for each interface. The learned potential PET-MAD melted the oxide and cooled it over 19 ps to its bulk's density, with springs that kept the electrode whole, the silica fully bonded and the layers from mixing. r²SCAN took the lowest of 2 such stacks, tried 14 local disturbances on it (none of the last round lowered it by over 0.06 eV), and relaxed its atoms and period. It is one model, and a real interface has many structures. A barrier comes from a straight line through the oxide's inner potentials, extended towards the metal, though in a glass they can bend. ", "method": "Plane-wave PAW DFT in our DFT code, with waves that fade out about a cutoff of 510 eV and end at 561, a shifted 2×2×1 k-mesh and 0.2 eV of Gaussian smearing, extrapolated to none. The meta-GGA r²SCAN and the screened hybrid HSE06 each relaxed all the atoms, and the meta-GGA LAK is a single point on r²SCAN's structures. Each functional's last run had a search for lower electronic states, and a free spin unless a note says otherwise. A hybrid gives the oxide the widest gap of these, and is the least suited to the metal. The learned potential PET-MAD relaxed 15 starts at this site. r²SCAN relaxed 4 of the resulting forms and the unrelaxed site, and then the lowest with its ions moved as for a higher and a lower charge. HSE06 began from r²SCAN's lowest, from any near rival of another charge, from the unrelaxed site, and with those moves if a level lay near the Fermi level. Before r²SCAN's lowest form was chosen, another learned potential relaxed 64 distortions of the best so far, which gave no new form to try. The lattice is the clean stack's. Every formation energy includes r²SCAN's step to a 4×4×1 mesh, which is −0.03 eV. The oxide's band edges are its bulk's in the same functional, lined up by the potential at its inner atoms. A glass's lie in the tails of its bands. The cell is neutral, so any charge on the defect comes from the electrodes, whose Fermi level sets it. Every value is for this cell's 8.9 × 10¹³ defects per cm², with no correction to a lone defect. Inside the oxide that density favours smaller charges, lowers a positive defect's levels and raises a negative one's. No value has vibrations or temperature.", "known_errors": "Against 10 measured barriers for electrons, in stacks with stoichiometric interfaces, HSE06 was 1.34 eV off on average (42% of their size), mostly too low. That failed our check, as it did no better between like cases than predicting no change. Against 8 measured barriers for electrons, in stacks with oxidised interfaces, HSE06 was 0.80 eV off on average (25% of their size), mostly too low. That failed our check, as it did no better between like cases than predicting no change. A defect's shift of the barrier had the measured sign in 9 of 9 cases in HSE06, as a median over sites, though 7 of those medians were under 0.1 eV. No formation energy or size of a shift was checked. Where this model's barriers differ from a real gate's, a defect inside the oxide can take another charge there, and its energy differs by about its charge times that. In r²SCAN, doubling the cell's area (at one k-point) lowered the formation energies of charged defects inside the oxide by 0.07 to 0.21 eV in HfO₂ (four cases, averaging 3.5% of their mean size) and by 0.4 to 0.5 eV in SiO₂ (three, 23%). It moved two in amorphous Al₂O₃ by −0.1 and +0.7 eV, the second of which had rebuilt the small cell's glass, and two at an interface by up to 0.06 eV. A harder search, from other random starts, agreed within 0.02 eV in 22 of 23 sampled cases, and lowered one O vacancy in a glass by 1.4 eV (23%). Both used only PET-MAD. Further starts from another learned potential lowered 5 of 50 cases by over 0.1 eV, by a median of 0.4 eV (19%) and up to 4.8, and the method says whether this case had those. No search annealed, so a lower form can still be missed, above all in a glass.", "notes": ["In r²SCAN the bonding also changed over 5 Å from the defect (Mo7–O154 and Mo11–O122), which is particular to this model, and the bands' shifts include that dipole.", "In LAK the program warned that some Bader basins are unstable, as they can be in a metal, so those atoms' charges are less sure."], "conventions": "A formation energy exchanges atoms with O₂ molecules. Edges and peaks count from the Fermi level, and the near atoms' places from the defect, with z rising through the oxide from interface 1 to 2. The barrier runs from the Fermi level to the oxide's conduction edge, and HSE06's is for its own relaxed stack. The bands' shift fades towards a far electrode because the two are shorted. A peak is one in the density of Kohn–Sham states on the oxide's atoms near the defect, between −5 and +2.8 eV, and isn't a charge transition level. An orbital of both spins that lay wholly on those atoms would count as two states. The defect's charge state counts from the clean site, and is inferred from the count of electrons, the spin and the electrode's gain of Bader electrons, where those agree. Other charge states are given if they were found within 0.7 eV in r²SCAN, or 0.35 in HSE06. The electrode's gain is a tenth to four fifths of the charge, since the oxide's polarisation offsets part of it, and its outer layer can take part. The energy of moving this site's O atom elsewhere is the vacancy's formation energy plus that of the O in its new place, in a separate cell with r²SCAN's structure, so the two don't interact. A negative scavenging energy means that the electrode's interior would take it.", "the_site_in_the_clean_stack_in_r²SCAN": [{"atom": "O102", "bonds_angstrom": ["Si 1.60", "Si 1.60"], "bader_charge": -1.67}], "formation_energy_eV": {"HSE06": 4.87, "LAK": 4.8, "r²SCAN": 4.98}, "inferred_charge_state": {"HSE06": "0", "LAK": "0", "r²SCAN": "0"}, "scavenging_energies_eV": {"between the electrode's inner atoms": {"HSE06": 4.26, "LAK": 3.78, "r²SCAN": 4.01}}, "electron_barrier_of_the_clean_interface_eV": {"HSE06": 2.78, "LAK": 2.32, "r²SCAN": 2.56}, "agreement_of_the_functionals": {"formation_energy": "the same sign in all, with a spread of 0.18 eV, or 4% of its mean size"}, "relaxed_structure": {"HSE06": {"bonds_angstrom": {"Si121": {"O172": 1.62, "O179": 1.63, "O197": 1.63, "Si127": 2.33}, "Si127": {"O128": 1.61, "O125": 1.62, "O202": 1.65, "Si121": 2.33}}, "distances_across_the_vacancy_angstrom": {"Si121–Si127": {"now": 2.33, "clean": 2.87}}, "new_bonds_between_host_atoms_angstrom": {"Si121–Si127": 2.33}, "largest_move_of_a_host_atom_angstrom": {"within 5 Å": 0.38, "beyond": 0.23}, "near_atoms_angstrom": {"Si121": [0.59, 1.14, -0.29], "Si127": [-0.64, -0.08, 1.26], "O125": [-1.56, -1.34, 0.83], "O172": [1.5, 0.69, -1.55], "O179": [1.64, 1.66, 0.85], "O197": [-0.36, 2.42, -0.66], "O202": [0.4, -0.43, 2.49], "O128": [-1.63, 1.02, 1.91], "O113": [-1.16, -0.25, -2.91], "O200": [0.63, -2.74, 1.57], "Si162": [0.72, -1.94, 2.94], "Si203": [-2.81, -2.1, 1.52], "Si89": [2.17, 1.13, -2.96], "Si156": [-1.46, 3.23, -1.5], "Si157": [1.78, 3.17, 1.36], "O166": [-1.96, 2.31, -2.71], "O199": [0.45, -4.08, -0.67]}}, "r²SCAN": {"bonds_angstrom": {"Si121": {"O172": 1.62, "O179": 1.63, "O197": 1.64, "Si127": 2.33}, "Si127": {"O128": 1.62, "O125": 1.63, "O202": 1.65, "Si121": 2.33}}, "distances_across_the_vacancy_angstrom": {"Si121–Si127": {"now": 2.33, "clean": 2.88}}, "new_bonds_between_host_atoms_angstrom": {"Mo7–O154": 2.26, "Mo11–O122": 2.49, "Si121–Si127": 2.33}, "largest_move_of_a_host_atom_angstrom": {"within 5 Å": 0.39, "beyond": 0.56}}}, "electrons": {"HSE06": {"oxide_edges_nearest_the_defect_in_the_clean_stack_eV": {"valence": -4.64, "conduction": 2.83}, "those_edges_as_the_layer_of_defects_shifts_them_eV": {"valence": -4.63, "conduction": 2.84}, "peaks_that_it_adds_in_that_gap": [{"eV": -3.87, "state": "filled", "states_on_the_near_atoms": 1.8, "mostly_on": ["Si121", "Si127", "O179", "O197"]}], "bader_electrons_gained_by_the_electrode": 0.01, "bader_charges": {"Si121": 2.53, "Si127": 2.52}, "their_changes_from_the_clean_stack": {"Si121": -0.81, "Si127": -0.82}, "spin_on_the_near_atoms_muB": 0.0, "shift_of_the_oxide's_bands_eV_by_distance_from_that_interface": {"4 Å": 0.02, "8 Å": 0.01, "10 Å": -0.02, "13 Å": 0.0, "16 Å": 0.02}}, "LAK": {"oxide_edges_nearest_the_defect_in_the_clean_stack_eV": {"valence": -3.86, "conduction": 2.36}, "those_edges_as_the_layer_of_defects_shifts_them_eV": {"valence": -3.91, "conduction": 2.31}, "peaks_that_it_adds_in_that_gap": [{"eV": -3.41, "state": "filled", "states_on_the_near_atoms": 1.6, "mostly_on": ["Si121", "Si127", "O179", "O197"]}], "bader_electrons_gained_by_the_electrode": -0.04, "bader_charges": {"Si121": 2.56, "Si127": 2.54}, "their_changes_from_the_clean_stack": {"Si121": -0.83, "Si127": -0.84}, "spin_on_the_near_atoms_muB": 0.0, "shift_of_the_oxide's_bands_eV_by_distance_from_that_interface": {"4 Å": -0.02, "8 Å": -0.06, "10 Å": -0.07, "13 Å": -0.04, "16 Å": 0.0}}, "r²SCAN": {"oxide_edges_nearest_the_defect_in_the_clean_stack_eV": {"valence": -3.76, "conduction": 2.6}, "those_edges_as_the_layer_of_defects_shifts_them_eV": {"valence": -3.82, "conduction": 2.55}, "peaks_that_it_adds_in_that_gap": [{"eV": -3.28, "state": "filled", "states_on_the_near_atoms": 1.6, "mostly_on": ["Si121", "Si127", "O179", "O197"]}], "bader_electrons_gained_by_the_electrode": -0.03, "bader_charges": {"Si121": 2.54, "Si127": 2.52}, "their_changes_from_the_clean_stack": {"Si121": -0.83, "Si127": -0.83}, "spin_on_the_near_atoms_muB": 0.0, "shift_of_the_oxide's_bands_eV_by_distance_from_that_interface": {"4 Å": -0.02, "8 Å": -0.06, "10 Å": -0.07, "13 Å": -0.04, "16 Å": 0.0}}}, "in_a_second_code": {"about": "r²SCAN single points in VASP at 600 eV, on the same structures and 2×2×1 mesh, with and without spin, and with its own molecules' energies and our DFT code's step to the denser mesh.", "formation_energy_eV": 4.96}, "run_times": ["search of the defect's forms with the learned potential PET-MAD, 3 runs (209 to 211 atoms): 148 to 237 s each on 16 vCPUs (AMD EPYC, Intel Xeon).", "relaxation with r²SCAN in our DFT code, 26 runs (209 to 211 atoms): 91 to 1,090 s each on 16 vCPUs (AMD EPYC, Intel Xeon).", "single point with r²SCAN in our DFT code, 8 runs (209 to 211 atoms): 235 to 1,085 s each on 16 vCPUs (AMD EPYC, Intel Xeon).", "relaxations with a learned potential, and not DFT, 3 runs (209 to 211 atoms): 7 to 11 s each on one shared H100.", "single point with HSE06 in our DFT code, 4 runs (209 to 211 atoms): 164 to 191 s each on one H200.", "relaxation with HSE06 in our DFT code (210 atoms): 43 s on one H100.", "relaxation with HSE06 in our DFT code, 2 runs (209 atoms): 39 to 51 s each on one H200.", "single point with LAK in our DFT code, 4 runs (209 to 211 atoms): 1,260 to 2,367 s each on 16 vCPUs (AMD EPYC).", "survey of an interstitial's places with the learned potential PET-MAD, 2 runs (211 atoms): 78 to 100 s each on 16 vCPUs (Intel Xeon).", "single point with PBEsol in our DFT code, 3 runs (210 to 211 atoms): 340 to 756 s each on 16 vCPUs (AMD EPYC).", "single point with HSE06 in our DFT code (211 atoms): 387 s on one H100."]}